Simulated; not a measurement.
{"formula": "VIrGe", "space_group": "P-6m2", "property": "plasma frequency and Fermi velocity", "method": {"name": "r²SCAN", "program": "The DFT code and BoltzTraP2 26.3.1", "known_error": "In our tests on 28 metals, its plasma frequencies missed the measured ones by 13% in the median and were mostly too high, most of all in the magnets Fe and FeSn, at 1.7 and 2.6 times the measured."}, "notes": ["BoltzTraP2 interpolated the bands from 468 irreducible k-points. The sums over the Fermi surface are at 300 K, without spin–orbit coupling. The plasma frequency is Drude's, unscreened. All electrons are taken to have one mean free path λ, which isn't calculated. Correlations that make electrons heavier are left out.", "These are the figures of the magnetic order that is given, and can change much with that order.", "The remaining notes are on the crystal's structure and ground state.", "r²SCAN's large moments on V made several metals' volumes over 5% too large in our tests."], "caution": "The crystal's structure or ground state is in some doubt; see the notes after the results.", "structure": {"cell": {"a": 4.22, "c": 2.806}, "sites": [["V", "1a", 0, 0, 0], ["Ir", "1d", "1/3", "2/3", 0.5], ["Ge", "1f", "2/3", "1/3", 0.5]], "relaxed_in": "r²SCAN", "starting_structure": "a calculated one from the Alexandria database"}, "values": {"plasma_frequency_eV": 4.15, "rms_fermi_velocity_1e5_m_per_s": 3.97, "resistivity_times_mean_free_path_1e-16_ohm_m2": 12.8, "lowest_plasma_frequency_eV": 2.93, "highest_plasma_frequency_eV": 4.64, "resistivity_times_mean_free_path_along_best_axis_1e-16_ohm_m2": 10.3, "resistivity_times_mean_free_path_along_worst_axis_1e-16_ohm_m2": 24.0}, "ground_state": {"method": "r²SCAN", "program": "dft", "energy_above_hull_meV_per_atom": 119, "magnetic_order": "antiferromagnetic"}, "notes_on_the_results": {"notes": ["The plasma frequency is 4.64 eV in the ab plane and 2.93 along c, with a root mean square of 4.15. On their own k-mesh, these sums have 0.60 states per eV and atom at the Fermi level.", "The resistivity times λ is 10.3 × 10⁻¹⁶ Ω m² in the ab plane and 24.0 along c, with a harmonic mean of 12.8.", "The remaining notes are on the crystal's structure and ground state.", "The crystal lies 119 meV per atom above another structure of this formula, one from Alexandria in space group F-43m.", "Only some starts reach its moments, and DFT often gives such a metal moments that the real one lacks, so this one's may not be real."]}, "run_times": {"this_property": ["r²SCAN single point with band energies (6 atoms, 1,296 k-points, bands at 80 k-points, spin-polarised): 39 s on 4 vCPUs (Intel Xeon).", "r²SCAN single point with band energies, 4 runs (6 atoms, 1,296 k-points, spin-polarised): from 9 s (bands at 468 k-points) to 31 s (bands at 320 k-points) on 16 vCPUs, summing to 67 s.", "BoltzTraP2, band interpolation and Boltzmann transport, 3 runs (6 atoms, 14 bands): from 6 s (80 irreducible k-points) to 8 s (468 irreducible k-points) on 4 vCPUs (AMD EPYC), summing to 22 s.", "Together these used 22 vCPU-minutes."]}}